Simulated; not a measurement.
{"formula": "Ta3VMoSe10", "space_group": "R3m", "property": "magnetic moments under pressure", "method": {"name": "r²SCAN+rVV10, from cells of slightly less and more volume with the shape and atoms relaxed, at 0 K", "program": "dft", "known_error": "In our tests of r²SCAN on three strongly magnetic metals, the net moment's fall with pressure was within 12% of the measured one in two of them, but three times too small in YFe₂, and in 29 crystals whose d ln m/d ln V was 1 or more, another meta-GGA found no magnetic order in half, and typically differed by a factor of two in the rest."}, "notes": ["Its molecules, chains or layers are only weakly bound to one another, so the modulus, and any slope per GPa, is rough.", "The values leave out spin–orbit coupling.", "The remaining notes are on the crystal's structure and ground state.", "Without a U, r²SCAN+rVV10 can turn an insulating sulfide or selenide with moments into a metal, as r²SCAN did GaV₄S₈ in our tests, though most such metals had no gap in HSE06 either.", "r²SCAN+rVV10 can give a metal moments that are too large, or that the real one lacks, and can choose the wrong order."], "caution": "The crystal's structure or ground state is in some doubt; see the notes after the results.", "values": {"log_moment_slope_with_log_volume": 1.18, "hydrostatic_bulk_modulus_GPa": 35.8}, "structure": {"cell": {"a": 3.407, "c": 96.661}, "sites": [["Ta", "3a", 0, 0, 0], ["Ta", "3a", 0, 0, 0.1984], ["Ta", "3a", 0, 0, 0.5992], ["V", "3a", 0, 0, 0.3995], ["Mo", "3a", 0, 0, 0.7985], ["Se", "3a", 0, 0, 0.05], ["Se", "3a", 0, 0, 0.0823], ["Se", "3a", 0, 0, 0.2485], ["Se", "3a", 0, 0, 0.2832], ["Se", "3a", 0, 0, 0.4484], ["Se", "3a", 0, 0, 0.482], ["Se", "3a", 0, 0, 0.6493], ["Se", "3a", 0, 0, 0.684], ["Se", "3a", 0, 0, 0.8477], ["Se", "3a", 0, 0, 0.8824]], "relaxed_in": "r²SCAN+rVV10", "starting_structure": "a calculated one, made by putting other elements into a structure from the Materials Project or the Crystallography Open Database and relaxing it with the learned potential PET-OMat"}, "ground_state": {"method": "r²SCAN+rVV10", "program": "dft", "energy_above_hull_meV_per_atom": 26, "magnetic_order": "ferromagnetic", "kind_of_order_is_decided_in_this_method": false}, "notes_on_the_results": {"notes": ["With 2% less and more volume (steps of 0.02 in ln V), and the shape and atoms relaxed, in the same magnetic order, the pressure changes by +0.80 and −0.63 GPa, which is a bulk modulus of 35.8 GPa. Each 1% of volume changes a by 0.12% and c by 0.75%.", "The integral of the spin density's size, which is 0.26 μB per atom, changes by −2.49% when squeezed and by +2.21% when stretched, so d ln m/d ln V is 1.18. The net moment changes by −0.072 and +0.069 μB per formula unit.", "The remaining notes are on the crystal's structure and ground state.", "The crystal's relaxation moved far from the starting structure.", "The magnetic order is undecided, since the lowest states are too close to rank with confidence.", "Spin–orbit coupling takes the ground state's density of states at the Fermi level from 0.32 to 0.48 per eV per atom."]}, "run_times": {"this_property": ["r²SCAN+rVV10 relaxation in a fixed cell, 7 runs (15 atoms, 375 k-points, spin-polarised): from 3.0 min (3 steps) to 12 min (4 steps) on 16 vCPUs, summing to 46 min."]}}